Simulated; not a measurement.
{"formula": "La2Au12Si7", "space_group": "P-3", "property": "electric field gradients and quadrupole couplings", "method": {"name": "r²SCAN", "program": "dft", "known_error": "These runs use's own PAW data, which differ from the ground state's."}, "notes": ["The gradients are for atoms at rest. Vzz is the tensor's principal value of largest size. A coupling is the size of eQVzz/h, for the isotope's tabulated quadrupole moment Q (Stone, IAEA, INDC(NDS)-0833, 2021). A site's number counts its element's sites in the structure's order.", "Spin–orbit coupling is left out, which can move the gradients at and beside Au. In our tests it moved some heavy elements' by next to nothing, and Bi's in Bi₂Se₃ by over half."], "caution": "Some of these results are doubtful; see the notes after them.", "structure": {"cell": {"a": 10.043, "c": 4.448}, "sites": [["La", "2d", "1/3", "2/3", 0.2612], ["Au", "6g", 0.0683, 0.4538, 0.7459], ["Au", "6g", 0.1233, 0.2612, 0.2926], ["Si", "1a", 0, 0, 0], ["Si", "6g", 0.1096, 0.7153, 0.7835]], "relaxed_in": "r²SCAN", "starting_structure": "a calculated one from the Alexandria database"}, "values": {"sites": {"La": {"Vzz_1e21_V_per_m2": -2.49, "asymmetry": 0.0, "isotope": "139La", "quadrupole_coupling_size_MHz": 12.4, "highest_NQR_line_MHz": 2.66}, "Au1": {"Vzz_1e21_V_per_m2": 11.3, "asymmetry": 0.71, "Vzz_axis": "at 80° to its shortest bond (to Si)", "isotope": "197Au", "quadrupole_coupling_size_MHz": 150, "highest_NQR_line_MHz": 81.0}, "Au2": {"Vzz_1e21_V_per_m2": -11.5, "asymmetry": 0.61, "Vzz_axis": "at 35° to its shortest bond (to Si)", "isotope": "197Au", "quadrupole_coupling_size_MHz": 151, "highest_NQR_line_MHz": 80.3}, "Si1": {"Vzz_1e21_V_per_m2": null}, "Si2": {"Vzz_1e21_V_per_m2": 1.26, "asymmetry": 0.88}}}, "ground_state": {"method": "r²SCAN", "program": "dft", "energy_above_hull_meV_per_atom": 71, "magnetic_order": "none"}, "notes_on_the_results": {"notes": ["In 10²¹ V/m², Vzz comes out as −0.1 (asymmetry 0.00) at Si1. That isn't given as a value, since it changes much with the k-points.", "By Löwdin's projections in the DFT code, Au1's d orbitals hold 9.58 electrons, and dxy + dx²−y² − (dxz + dyz)/2 − dz² is −0.05, with z along the axis of Vzz; Au2's d orbitals hold 9.59 electrons, and dxy + dx²−y² − (dxz + dyz)/2 − dz² is +0.05, with z along the axis of Vzz. These counts move charge from anions to cations, so they compare only between sites with like neighbours, and to about 0.03 electron. A positive imbalance makes Vzz more positive, but uneven p orbitals, which aren't counted, often outweigh it.", "The gradient at Au1 and Au2 is less sure than the known error says. Those of linear gold(I) were 11 to 38% too small, and those of square-planar gold(III) up to 1.9 mm/s off, most of all where the measured one is near zero.", "At La and Si2, a coarser mesh of k-points may change the gradient by up to a quarter, or by 0.04 × 10²¹ V/m² where it is small.", "Where the asymmetry is near 1, Vzz's sign and axis say little."]}, "run_times": {"this_property": ["r²SCAN single point with electric field gradients (21 atoms, 648 k-points): 88 s on 16 vCPUs (Intel Xeon).", "r²SCAN single point with electric field gradients on a coarser k-mesh as a check (21 atoms, 275 k-points): 2.5 min on 4 vCPUs (Intel Xeon).", "r²SCAN single point (21 atoms, 275 k-points): 38 s on 16 vCPUs (Intel Xeon).", "Together these used 44 vCPU-minutes."]}}